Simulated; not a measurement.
{"series": "Core levels of the products of the adsorption of compounds of Al on α-cristobalite SiO₂(101) with 4.9 OCH₃ per nm²", "what_changes": "the ligands", "about": "These values are gathered from the members' own records, and the series may have further members that aren't given here. A pair of members is compared in the methods that have both. The methods disagree on it if two put it in opposite orders, each by more than any stated margin, and it's otherwise too close to tell if one is within that margin. Signs are counted likewise. A percentage is null where the mean size is within the margin. Agreement between methods doesn't show that they're right.", "quantities": [{"quantity": "Al 2p3/2 binding energy from the clean face's vacuum level, in eV", "methods_and_checks": ["Plane-wave PAW DFT in VASP 6.6.1, as the difference of total energies with and without a core hole, corrected on a surface for the hole's periodic images. Each functional takes the same structure, which r²SCAN+rVV10 in our DFT code relaxed, mostly from a learned potential's proposal. Each element's binding energies are tied to one measured line, so the functionals' agreement on their size shows little, and it's their changes between members that test them. The runs have a frozen core, and on our test molecules r²SCAN's 2p shifts of Al, Si, P and S were on average 6 to 7% larger than all-electron PySCF's, by up to 0.6 eV, and some metals' were off by as large a share or more. A small shift whose initial- and final-state parts nearly cancel can be off by a larger one. A member with unlike atoms of an element gives the sort that its note names. Unless the quantity names an element, that atom can be of another element from one member to the next, as the one that binds comes first. Outside metals each face has its own zero, its vacuum level, so a change of binding energy between faces includes that of their potentials, and spectra wouldn't show it as it stands. Members can differ in their site and coverage, and their own records have the known errors."], "members": [{"member": "AlCl3", "note": "2p3/2 of Al in AlCl2, bonded to 2 Cl, and to 2 O of the surface; its sort is unchecked against measurements", "r²SCAN": 79.8, "HSE06": 79.76, "PBEsol": 79.57}, {"member": "AlMe2Cl", "note": "2p3/2 of Al in CH3AlCl, bonded to C and Cl, and to 2 O of the surface; its sort is unchecked against measurements", "r²SCAN": 78.75, "HSE06": 78.71, "PBEsol": 78.59}, {"member": "AlMe3", "note": "2p3/2 of Al in C2H6Al, bonded to 2 C, and to 2 O of the surface; its sort is unchecked against measurements", "r²SCAN": 77.81, "HSE06": 77.76, "PBEsol": 77.71}], "agreement": {"margin": 0.1, "all methods": {"on_each_member's_sign": {"agree": 3, "disagree": 0}, "on_each_pair's_order": {"agree": 3, "disagree": 0}}, "HSE06 against r²SCAN": {"on_each_member's_sign": {"agree": 3, "disagree": 0}, "on_each_pair's_order": {"agree": 3, "disagree": 0}, "mean_difference": -0.0433, "mean_absolute_difference_as_percent_of_the_mean_size": 0.1, "mean_absolute_difference_in_changes_between_members_as_percent_of_their_mean_size": 0.5}, "PBEsol against r²SCAN": {"on_each_member's_sign": {"agree": 3, "disagree": 0}, "on_each_pair's_order": {"agree": 3, "disagree": 0}, "mean_difference": -0.163, "mean_absolute_difference_as_percent_of_the_mean_size": 0.2, "mean_absolute_difference_in_changes_between_members_as_percent_of_their_mean_size": 6.5}}}, {"quantity": "shift of the named atom's line from the free molecule's, in eV", "methods_and_checks": ["Plane-wave PAW DFT in VASP 6.6.1, as the difference of total energies with and without a core hole, corrected on a surface for the hole's periodic images. Each functional takes the same structure, which r²SCAN+rVV10 in our DFT code relaxed, mostly from a learned potential's proposal. Each element's binding energies are tied to one measured line, so the functionals' agreement on their size shows little, and it's their changes between members that test them. The runs have a frozen core, and on our test molecules r²SCAN's 2p shifts of Al, Si, P and S were on average 6 to 7% larger than all-electron PySCF's, by up to 0.6 eV, and some metals' were off by as large a share or more. A small shift whose initial- and final-state parts nearly cancel can be off by a larger one. A member with unlike atoms of an element gives the sort that its note names. Unless the quantity names an element, that atom can be of another element from one member to the next, as the one that binds comes first. Outside metals each face has its own zero, its vacuum level, so a change of binding energy between faces includes that of their potentials, and spectra wouldn't show it as it stands. Members can differ in their site and coverage, and their own records have the known errors."], "members": [{"member": "AlCl3", "note": "2p3/2 of Al in AlCl2, bonded to 2 Cl, and to 2 O of the surface; counted from free AlCl3's Al bonded to 3 Cl; its sort is unchecked against measurements", "r²SCAN": -2.84, "HSE06": -2.88, "PBEsol": -2.84}, {"member": "AlMe2Cl", "note": "2p3/2 of Al in CH3AlCl, bonded to C and Cl, and to 2 O of the surface; counted from free AlMe2Cl's Al bonded to 2 C and Cl; its sort is unchecked against measurements", "r²SCAN": -1.71, "HSE06": -1.73, "PBEsol": -1.78}, {"member": "AlMe3", "note": "2p3/2 of Al in C2H6Al, bonded to 2 C, and to 2 O of the surface; counted from free AlMe3's Al bonded to 3 C; its sort is unchecked against measurements", "r²SCAN": -1.53, "HSE06": -1.55, "PBEsol": -1.61}], "agreement": {"margin": 0.1, "all methods": {"on_each_member's_sign": {"agree": 3, "disagree": 0}, "on_each_pair's_order": {"agree": 3, "disagree": 0}}, "HSE06 against r²SCAN": {"on_each_member's_sign": {"agree": 3, "disagree": 0}, "on_each_pair's_order": {"agree": 3, "disagree": 0}, "mean_difference": -0.0267, "mean_absolute_difference_as_percent_of_the_mean_size": 1.3, "mean_absolute_difference_in_changes_between_members_as_percent_of_their_mean_size": 1.5}, "PBEsol against r²SCAN": {"on_each_member's_sign": {"agree": 3, "disagree": 0}, "on_each_pair's_order": {"agree": 3, "disagree": 0}, "mean_difference": -0.05, "mean_absolute_difference_as_percent_of_the_mean_size": 2.5, "mean_absolute_difference_in_changes_between_members_as_percent_of_their_mean_size": 6.1}}}, {"quantity": "Cl 2p3/2 binding energy from the clean face's vacuum level, in eV", "methods_and_checks": ["Plane-wave PAW DFT in VASP 6.6.1, as the difference of total energies with and without a core hole, corrected on a surface for the hole's periodic images. Each functional takes the same structure, which r²SCAN+rVV10 in our DFT code relaxed, mostly from a learned potential's proposal. Each element's binding energies are tied to one measured line, so the functionals' agreement on their size shows little, and it's their changes between members that test them. The runs have a frozen core, and on our test molecules r²SCAN's 2p shifts of Al, Si, P and S were on average 6 to 7% larger than all-electron PySCF's, by up to 0.6 eV, and some metals' were off by as large a share or more. A small shift whose initial- and final-state parts nearly cancel can be off by a larger one. A member with unlike atoms of an element gives the sort that its note names. Unless the quantity names an element, that atom can be of another element from one member to the next, as the one that binds comes first. Outside metals each face has its own zero, its vacuum level, so a change of binding energy between faces includes that of their potentials, and spectra wouldn't show it as it stands. Members can differ in their site and coverage, and their own records have the known errors."], "members": [{"member": "AlCl3", "note": "2p3/2 of Cl, bonded to C of the surface; its sort is unchecked against measurements", "r²SCAN": 204.35, "HSE06": 204.32, "PBEsol": 204.37}, {"member": "AlMe2Cl", "note": "2p3/2 of Cl in CH3AlCl, bonded to Al; its sort is unchecked against measurements", "r²SCAN": 203.31, "HSE06": 203.28, "PBEsol": 203.33}], "agreement": {"margin": 0.1, "all methods": {"on_each_member's_sign": {"agree": 2, "disagree": 0}, "on_each_pair's_order": {"agree": 1, "disagree": 0}}, "HSE06 against r²SCAN": {"on_each_member's_sign": {"agree": 2, "disagree": 0}, "on_each_pair's_order": {"agree": 1, "disagree": 0}, "mean_difference": -0.03, "mean_absolute_difference_as_percent_of_the_mean_size": 0.0, "mean_absolute_difference_in_changes_between_members_as_percent_of_their_mean_size": 0.0}, "PBEsol against r²SCAN": {"on_each_member's_sign": {"agree": 2, "disagree": 0}, "on_each_pair's_order": {"agree": 1, "disagree": 0}, "mean_difference": 0.02, "mean_absolute_difference_as_percent_of_the_mean_size": 0.0, "mean_absolute_difference_in_changes_between_members_as_percent_of_their_mean_size": 0.0}}}, {"quantity": "shift from the substrate's own line, of a surface atom that the species has changed, in eV", "methods_and_checks": ["Plane-wave PAW DFT in VASP 6.6.1, as the difference of total energies with and without a core hole, corrected on a surface for the hole's periodic images. Each functional takes the same structure, which r²SCAN+rVV10 in our DFT code relaxed, mostly from a learned potential's proposal. Each element's binding energies are tied to one measured line, so the functionals' agreement on their size shows little, and it's their changes between members that test them. The runs have a frozen core, and on our test molecules r²SCAN's 2p shifts of Al, Si, P and S were on average 6 to 7% larger than all-electron PySCF's, by up to 0.6 eV, and some metals' were off by as large a share or more. A small shift whose initial- and final-state parts nearly cancel can be off by a larger one. A member with unlike atoms of an element gives the sort that its note names. Unless the quantity names an element, that atom can be of another element from one member to the next, as the one that binds comes first. Outside metals each face has its own zero, its vacuum level, so a change of binding energy between faces includes that of their potentials, and spectra wouldn't show it as it stands. Members can differ in their site and coverage, and their own records have the known errors."], "members": [{"member": "AlCl3", "note": "1s of surface O bonded to Si, and to Al of the species; its sort is unchecked against measurements", "r²SCAN": -0.84, "HSE06": -0.87, "PBEsol": -0.83}, {"member": "AlMe2Cl", "note": "1s of surface O bonded to Si, and to Al of the species; its sort is unchecked against measurements", "r²SCAN": -1.14, "HSE06": -1.15, "PBEsol": -1.11}, {"member": "AlMe3", "note": "1s of surface O bonded to Si, and to Al of the species; its sort is unchecked against measurements", "r²SCAN": -1.38, "HSE06": -1.4, "PBEsol": -1.34}], "agreement": {"margin": 0.1, "all methods": {"on_each_member's_sign": {"agree": 3, "disagree": 0}, "on_each_pair's_order": {"agree": 3, "disagree": 0}}, "HSE06 against r²SCAN": {"on_each_member's_sign": {"agree": 3, "disagree": 0}, "on_each_pair's_order": {"agree": 3, "disagree": 0}, "mean_difference": -0.02, "mean_absolute_difference_as_percent_of_the_mean_size": 1.8, "mean_absolute_difference_in_changes_between_members_as_percent_of_their_mean_size": 3.7}, "PBEsol against r²SCAN": {"on_each_member's_sign": {"agree": 3, "disagree": 0}, "on_each_pair's_order": {"agree": 3, "disagree": 0}, "mean_difference": 0.0267, "mean_absolute_difference_as_percent_of_the_mean_size": 2.4, "mean_absolute_difference_in_changes_between_members_as_percent_of_their_mean_size": 5.6}}}, {"quantity": "C 1s binding energy from the clean face's vacuum level, in eV", "methods_and_checks": ["Plane-wave PAW DFT in VASP 6.6.1, as the difference of total energies with and without a core hole, corrected on a surface for the hole's periodic images. Each functional takes the same structure, which r²SCAN+rVV10 in our DFT code relaxed, mostly from a learned potential's proposal. Each element's binding energies are tied to one measured line, so the functionals' agreement on their size shows little, and it's their changes between members that test them. The runs have a frozen core, and on our test molecules r²SCAN's 2p shifts of Al, Si, P and S were on average 6 to 7% larger than all-electron PySCF's, by up to 0.6 eV, and some metals' were off by as large a share or more. A small shift whose initial- and final-state parts nearly cancel can be off by a larger one. A member with unlike atoms of an element gives the sort that its note names. Unless the quantity names an element, that atom can be of another element from one member to the next, as the one that binds comes first. Outside metals each face has its own zero, its vacuum level, so a change of binding energy between faces includes that of their potentials, and spectra wouldn't show it as it stands. Members can differ in their site and coverage, and their own records have the known errors."], "members": [{"member": "AlMe2Cl", "note": "1s of C in CH3, bonded to 3 H, and to C of the surface; its sort is unchecked against measurements", "r²SCAN": 289.0, "HSE06": 289.0, "PBEsol": 289.0}, {"member": "AlMe3", "note": "1s of C in CH3, bonded to 3 H, and to C of the surface; its sort is unchecked against measurements", "r²SCAN": 289.15, "HSE06": 289.15, "PBEsol": 289.13}], "agreement": {"margin": 0.1, "all methods": {"on_each_member's_sign": {"agree": 2, "disagree": 0}, "on_each_pair's_order": {"agree": 1, "disagree": 0}}, "HSE06 against r²SCAN": {"on_each_member's_sign": {"agree": 2, "disagree": 0}, "on_each_pair's_order": {"agree": 1, "disagree": 0}, "mean_difference": 0.0, "mean_absolute_difference_as_percent_of_the_mean_size": 0.0, "mean_absolute_difference_in_changes_between_members_as_percent_of_their_mean_size": 0.0}, "PBEsol against r²SCAN": {"on_each_member's_sign": {"agree": 2, "disagree": 0}, "on_each_pair's_order": {"agree": 1, "disagree": 0}, "mean_difference": -0.01, "mean_absolute_difference_as_percent_of_the_mean_size": 0.0, "mean_absolute_difference_in_changes_between_members_as_percent_of_their_mean_size": 13.3}}}]}